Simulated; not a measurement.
{"formula": "SiTe3", "space_group": "Pnma", "property": "point defect", "of": {"defect": "Si vacancy"}, "method": {"name": "r²SCAN+rVV10 supercell at one k-point, searched from several starting structures in PBEsol, corrected for its size, and set against HSE06's band edges", "program": "VASP 6.6.1, with our DFT code for the band edges and the permittivity, and pydefect 0.10.1 for the correction", "known_error": "This sort of defect wasn't checked systematically, but donors' levels deeper than 0.1 eV were 0.4 eV from measured ones on average, and anion vacancies' 0.6 eV; formation energies were 0.5 eV off for Schottky and Frenkel pairs, nearly all in halides, and a like calculation of neutral oxygen vacancies was 0.8 eV off; those tests had no host whose gap r²SCAN closes."}, "notes": ["Charges from +2 to −2 were calculated, in a supercell of 48 atoms whose images lie 9.8 Å apart. There, at one mean-value k-point, away from Γ, VASP relaxed nine defect structures with PBEsol, and then, with r²SCAN+rVV10, the best at each charge that the defect held. A relaxation stops, often at its first step in the second functional, once it is predicted to gain under 4 meV more in the first or 8 meV in the second, and that gain is counted. One that runs out of steps may have up to 50 meV left. The size correction (after Kumagai and Oba) uses a static permittivity of 9.7 to 11.4 by axis, from our DFT code's perturbation theory with r²SCAN. That functional gives this crystal next to no gap, so the permittivity is a rough one, from a coarse k-mesh that avoids the points of high symmetry, and with the response to a field in HSE06."], "caution": "Some of these results are doubtful; see the notes after them.", "values": {"stable_charges": null, "transition_levels": null, "formation_energy_with_fermi_level_at_valence_band_top_eV": null, "formation_energy_with_fermi_level_in_mid_gap_eV": null}, "structure": {"cell": {"a": 6.456, "b": 11.274, "c": 7.327}, "sites": [["Si", "4c", 0.0143, 0.25, 0.0864], ["Te", "4c", 0.1206, 0.25, 0.4176], ["Te", "8d", 0.1395, 0.0719, 0.9069]], "relaxed_in": "r²SCAN+rVV10", "starting_structure": "a calculated one from the Alexandria database"}, "ground_state": {"method": "r²SCAN+rVV10", "program": "our DFT code", "energy_above_hull_meV_per_atom": 73, "magnetic_order": "none"}, "notes_on_the_results": {"notes": ["The band edges are HSE06's, by our DFT code, 0.3 eV apart. Aligned by the mean electrostatic potential, HSE06's valence-band top lies 0.26 eV below r²SCAN+rVV10's, and its conduction-band bottom 0.16 eV above r²SCAN+rVV10's, whose bands overlap by 0.09 eV with the supercell's settings. Since its bands meet or nearly do, r²SCAN+rVV10's edges needn't be the same states as HSE06's, so whatever rests on them is rough. Spin–orbit coupling is left out, and may narrow that gap by up to a few tenths of an eV. Unless it is said below, a deep level stays put while those edges move, so its depth changes by that edge's shift.", "The defect's levels aren't settled, since at a charge of +2, 0 and −2 the whole cell rearranged. Started from the same rearrangement, the perfect supercell falls by 0.30 eV in PBEsol, so at the search's rough settings the crystal itself isn't stable.", "These further numbers aren't settled. States at a charge of +2, 0 and −2 aren't counted, since the whole cell rearranged. If they are counted, then by r²SCAN+rVV10's own states, at +2, 0 and −2, (+2/0) lies 0.14 eV above the valence-band top, and (0/−2) lies 0.05 eV below the conduction-band bottom. A rearranged cell's energy may include the 0.30 eV that the perfect supercell gains too. The formation energy in mid-gap is then 0.90 eV, under the conditions of growth that favour the defect most.", "The remaining notes are on the crystal's structure and ground state.", "The ground state's bands, in r²SCAN+rVV10, touch or overlap only slightly, and that functional can close a real gap."]}, "run_times": {"this_property": ["Our DFT code, r²SCAN single point, 2 runs (16 atoms): 6 s (18 k-points) and 24 s (90 k-points) on 4 vCPUs (AMD EPYC).", "Our DFT code, r²SCAN single point with band energies, 2 runs (16 atoms, 48 k-points): 13 s (bands at 17 k-points) and 15 s (bands at 70 k-points) on 16 vCPUs (AMD EPYC).", "Our DFT code, r²SCAN single point with band energies, 2 runs (16 atoms): 21 s (48 k-points, bands at 8 k-points) and 21 s (54 k-points, bands at 4 k-points) on 4 vCPUs (AMD EPYC).", "Our DFT code, HSE06 single point with band energies, 3 runs (16 atoms, 32 k-points): from 2.7 min (bands at 3 k-points) to 5.6 min (bands at 10 k-points) on 32 vCPUs (AMD EPYC), summing to 13 min.", "Our DFT code, r²SCAN DFPT permittivity and Born charges with their ground state (16 atoms, 18 k-points): 4.6 min on 16 vCPUs (AMD EPYC).", "Our DFT code, HSE06 DFPT permittivity and Born charges with their ground state (16 atoms, 18 k-points): 46 min on 32 vCPUs (AMD EPYC).", "Our DFT code, r²SCAN DFPT Γ-point phonons with their ground state (16 atoms, 18 k-points): 22 min on 16 vCPUs (AMD EPYC).", "pydefect, finite-size charge corrections, 8 runs: 2 s each on 4 vCPUs (Intel Xeon), summing to 16 s.", "Its runs, timed or not, include those on the perfect crystal, and any on an element, but not those behind its hull of competing phases."]}}